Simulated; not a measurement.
{"formula": "BaTiO3", "space_group": "R3m", "property": "a dopant's or impurity's charge states, levels and formation energy", "of": {"defect": "Zn on Ti's site"}, "series": ["Guests on Ti's site in BaTiO3 (R3m)", "Zn on Ti's site in different crystals"], "results": {"r²SCAN": {"method": {"name": "r²SCAN supercell at one k-point, searched from several starting structures in PBEsol, with more supplied afterwards, corrected for its size, and set against HSE06's band edges, with the energies of the states that are stable or nearly so from a larger supercell of 130 atoms", "program": "VASP 6.6.1 for the supercells and the alignment of the band edges, and our DFT code for the host's permittivities, gap in HSE06 and competing phases, with our own scripts for the search, the relaxations and the size correction", "known_error": "As it's run here, against 16 measured levels of s and p elements on a site (12 in Si or Ge), this method was 0.09 eV off on average, or 7% of the gap (34% at worst), where guessing mid-gap is 31% off. That passed our mark. It gave no value for 2 more. The tests of the method as it's run here weren't blind: the calculation, and our rules for which values count, were refined after results on those cases had been seen, though nothing was fitted to them. Formation energies were checked only for 8 interstitial 3d metals in Si, and were 0.43 eV (16%) from measured ones on average, and mostly too low.", "formation_energies": "They are VASP's, all raised by 0.16 eV, which is our DFT code's difference from it on single points at a charge of −2, each with its own elements. That is because VASP's PAW files here are lighter. At a charge of 0 the shifted energy still lies about 0.22 eV above our DFT code's."}, "values": {"host_band_gap_in_HSE06_eV": 3.96, "stable_charges": [2, 0, -2], "further_charges_may_be_stable": true, "transition_levels": [{"charges": "+2/0", "above_valence_band_eV": 0.57, "below_conduction_band_eV": 3.39}, {"charges": "0/-2", "above_valence_band_eV": 0.7, "below_conduction_band_eV": 3.26}], "formation_energy_with_fermi_level_at_valence_band_top_eV": {"+2": 1.33, "0": 2.46, "-2": 3.86}, "formation_energy_with_fermi_level_in_mid_gap_eV": -0.1, "growth_for_these_energies": {"favours_the_defect": "most", "chemical_potentials_from_elements_at_0_K_eV": {"Zn": -2.18, "Ti": -8.9}, "in_equilibrium_with": ["O₂ gas at 1000 K and 1 bar", "solid ZnO from the Materials Project", "solid Ba₂TiO₄ from the Materials Project"]}}, "bader_charges": {"method": "Bader's partition of r²SCAN's density in our DFT code, on VASP's structures and spins, in units of e. They are usually much smaller than formal charges.", "by_the_cell's_charge": {"+2": {"guest": 1.33, "atom_that_it_replaces": 2.3, "nearest_neighbours": [{"element": "O", "count": 4, "mean_charge": -1.27, "in_the_perfect_crystal": -1.29}]}, "0": {"guest": 1.36, "atom_that_it_replaces": 2.3, "nearest_neighbours": [{"element": "O", "count": 5, "mean_charge": -1.27, "in_the_perfect_crystal": -1.29}]}, "−2": {"guest": 1.37, "atom_that_it_replaces": 2.3, "nearest_neighbours": [{"element": "O", "count": 6, "mean_charge": -1.28, "in_the_perfect_crystal": -1.29}]}}}, "second_code": {"method": "Our DFT code repeated the stable states in r²SCAN as single points on VASP's structures and spins, with its own PAW files and its own energies of the elements. It then searched each for a lower electronic state, with the spin free and the atoms held. The structures, the band edges, any change in a larger supercell and any hydrogen-like estimate are taken from the first calculation, so those aren't checked.", "levels_above_valence_band": {"(0/−2)": {"VASP_eV": 0.7, "dft_eV": 0.81, "difference_as_percent_of_the_gap": 2.8}}, "formation_energy_from_the_elements_in_mid_gap": {"VASP_eV": 6.46, "dft_eV": 6.62, "difference_as_percent": 2.4}, "search_by_charge": {"+2": "It found no state more than 0.05 eV lower.", "0": "It found no state more than 0.05 eV lower.", "−2": "It found no state more than 0.05 eV lower."}}}, "HSE06": {"method": {"name": "HSE06 supercell at one k-point, with the atoms relaxed from where r²SCAN left them after a search in PBEsol, and also from where the other hybrid did, and from the structures that were supplied afterwards, and corrected for its size, with r²SCAN's changes of energy in a larger supercell of 130 atoms", "program": "Our DFT code, after the semilocal runs in VASP 6.6.1, with our own scripts for the search, the relaxations and the size correction", "known_error": "As it's run here, against 18 measured levels of s and p elements on a site (13 in Si or Ge), this method was 0.08 eV off on average, or 9% of the gap (36% at worst), and mostly too high, where guessing mid-gap is 32% off. That passed our mark. The tests of the method as it's run here weren't blind: the calculation, and our rules for which values count, were refined after results on those cases had been seen, though nothing was fitted to them."}, "values": {"host_band_gap_eV": 4.16, "stable_charges": [2, 0, -2], "transition_levels": [{"charges": "+2/0", "above_valence_band_eV": 0.81, "below_conduction_band_eV": 3.35}, {"charges": "0/-2", "above_valence_band_eV": 0.96, "below_conduction_band_eV": 3.2}], "further_charges_may_be_stable": true}}, "DD-RSH-CAM": {"method": {"name": "DD-RSH-CAM supercell at one k-point, with the atoms relaxed from where r²SCAN left them after a search in PBEsol, and also from where the other hybrid did, and from the structures that were supplied afterwards, and corrected for its size, with r²SCAN's changes of energy in a larger supercell of 130 atoms", "program": "Our DFT code, after the semilocal runs in VASP 6.6.1, with our own scripts for the search, the relaxations and the size correction", "known_error": "As it's run here, against 16 measured levels of s and p elements on a site (13 in Si or Ge), this method was 0.10 eV off on average, or 10% of the gap (42% at worst), and mostly too high, where guessing mid-gap is 31% off. That passed our mark. It gave no value for 2 more. The tests of the method as it's run here weren't blind: the calculation, and our rules for which values count, were refined after results on those cases had been seen, though nothing was fitted to them."}, "values": {"host_band_gap_eV": 5.19, "stable_charges": [2, 0, -2], "transition_levels": [{"charges": "+2/0", "above_valence_band_eV": 1.41, "below_conduction_band_eV": 3.78}, {"charges": "0/-2", "above_valence_band_eV": 1.57, "below_conduction_band_eV": 3.62}], "further_charges_may_be_stable": true}}}, "formation_energy_from_the_elements_in_mid_gap": {"about": "The guest comes from its element at 0 K, and any atom that it replaces returns to its own, so no compound limits their chemical potentials. The Fermi level is in the middle of HSE06's gap, and each method has its own lowest charge there. The elements have r²SCAN's structures and magnetic orders in each method, but for weak moments and moves worth under 0.05 eV, and any change that r²SCAN found in a larger supercell is added in each. Unless it's noted otherwise, the r²SCAN and rev-vdW-DF2 values are VASP's, shifted by our DFT code's difference from it on single points in r²SCAN. The HSE06 value comes from the same code and supercells as its levels, with no dispersion forces. The rev-vdW-DF2 value comes from single points in VASP on r²SCAN's structures and spins, at each charge within 0.5 eV of the lowest in r²SCAN. HSE06's and rev-vdW-DF2's formation energies haven't been checked against measurements. HSE06's value rests on elemental Ti, and a hybrid is poorly suited to a metal with partly filled d bands.", "r²SCAN": {"program": "VASP, shifted towards our DFT code", "charge": -2, "energy_eV": 6.62}, "HSE06": {"program": "our DFT code", "charge": -2, "energy_eV": 6.49, "by_charge_with_fermi_level_at_valence_band_top_eV": {"+2": 7.12, "0": 8.73, "−2": 10.65}}, "rev-vdW-DF2": {"program": "VASP, shifted towards our DFT code", "charge": -2, "energy_eV": 6.38}, "agreement": {"on_the_sign": "they agree", "spread_eV": 0.24, "spread_as_percent_of_the_mean_size": 4}}, "explaining_quantities": {"about": "These are for the first supercell, and the charges that came out stable, except those whose energy is only an estimate. Each functional relaxes from the last one's structure, and stops once it's predicted to gain under 8 meV more (16 in r²SCAN, after its first step), so distances may be a few hundredths of an Å off its own minimum, or still the last one's. One k-point can split bonds that should be equal, by as much as 6% for a soft centre in a narrow gap, and so a splitting of that size doesn't show a real distortion. A guest's move off its site may be false too. Orbitals are Kohn–Sham ones at the supercell's one k-point, which misses the band edges, and count from that functional's own valence-band top with no correction for the cell's charge, so they aren't transition levels. The nearest atoms needn't all be bonded.", "host_band_edges_on_r²SCAN's_structure_with_the_mean_potentials_aligned": {"r²SCAN": {"valence_band_top_eV": 0.0, "conduction_band_bottom_eV": 2.83}, "HSE06": {"valence_band_top_eV": -0.73, "conduction_band_bottom_eV": 3.23}}, "host_static_permittivity_in_r²SCAN_principal_values": [23.8, 46.5, 46.5], "r²SCAN": {"moments_and_shares": "within VASP's atomic spheres", "nearest_atoms_of_the_replaced_atom_Å": {"O": [1.89, 1.89, 1.9, 2.13, 2.14, 2.14]}, "by_charge": {"+2": {"nearest_atoms_Å": {"O": [1.97, 1.98, 2.02, 2.04, 2.84, 2.93]}, "guest_off_its_site_Å": 0.35, "largest_move_of_a_host_atom_Å": 1.09, "the_cell's_moment_μB": 0, "highest_filled_orbital": {"eV": -0.2, "percent_on_the_guest": 0}, "lowest_empty_orbital": {"eV": 2.8, "percent_on_the_guest": 2}}, "0": {"nearest_atoms_Å": {"O": [2.0, 2.07, 2.09, 2.1, 2.11, 2.73]}, "guest_off_its_site_Å": 0.26, "largest_move_of_a_host_atom_Å": 0.84, "the_cell's_moment_μB": 0, "highest_filled_orbital": {"eV": -0.08, "percent_on_the_guest": 0}, "lowest_empty_orbital": {"eV": 2.89, "percent_on_the_guest": 1}}, "-2": {"no_atom_moved_in_this_functional": true, "nearest_atoms_Å": {"O": [2.12, 2.12, 2.13, 2.13, 2.13, 2.16]}, "guest_off_its_site_Å": 0.11, "largest_move_of_a_host_atom_Å": 0.17, "the_cell's_moment_μB": 0, "highest_filled_orbital": {"eV": -0.13, "percent_on_the_guest": 0}, "lowest_empty_orbital": {"eV": 2.87, "percent_on_the_guest": 0}}}}, "HSE06": {"moments_and_shares": "Hirshfeld's and Voronoi's, in our DFT code", "nearest_atoms_of_the_replaced_atom_Å": {"O": [1.85, 1.85, 1.86, 2.18, 2.19, 2.19]}, "by_charge": {"+2": {"nearest_atoms_Å": {"O": [1.97, 1.98, 2.04, 2.06, 2.86, 2.93]}, "guest_off_its_site_Å": 0.41, "largest_move_of_a_host_atom_Å": 1.06, "the_cell's_moment_μB": 0, "highest_filled_orbital": {"eV": -0.23, "percent_on_the_guest": 0}, "lowest_empty_orbital": {"eV": 4.23, "percent_on_the_guest": 2}}, "0": {"nearest_atoms_Å": {"O": [2.0, 2.09, 2.09, 2.1, 2.16, 2.79]}, "guest_off_its_site_Å": 0.31, "largest_move_of_a_host_atom_Å": 0.88, "the_cell's_moment_μB": 0, "highest_filled_orbital": {"eV": -0.09, "percent_on_the_guest": 0}, "lowest_empty_orbital": {"eV": 4.33, "percent_on_the_guest": 0}}, "-2": {"nearest_atoms_Å": {"O": [2.1, 2.1, 2.11, 2.18, 2.19, 2.21]}, "guest_off_its_site_Å": 0.08, "largest_move_of_a_host_atom_Å": 0.22, "the_cell's_moment_μB": 0, "highest_filled_orbital": {"eV": -0.17, "percent_on_the_guest": 0}, "lowest_empty_orbital": {"eV": 4.28, "percent_on_the_guest": 0}}}}, "DD-RSH-CAM": {"moments_and_shares": "Hirshfeld's and Voronoi's, in our DFT code", "nearest_atoms_of_the_replaced_atom_Å": {"O": [1.84, 1.84, 1.85, 2.19, 2.19, 2.2]}, "by_charge": {"+2": {"nearest_atoms_Å": {"O": [1.96, 1.98, 2.06, 2.09, 2.88, 2.96]}, "guest_off_its_site_Å": 0.44, "largest_move_of_a_host_atom_Å": 1.04, "the_cell's_moment_μB": 0, "highest_filled_orbital": {"eV": -0.24, "percent_on_the_guest": 0}, "lowest_empty_orbital": {"eV": 5.27, "percent_on_the_guest": 3}}, "0": {"nearest_atoms_Å": {"O": [1.99, 2.1, 2.1, 2.11, 2.19]}, "guest_off_its_site_Å": 0.32, "largest_move_of_a_host_atom_Å": 0.88, "the_cell's_moment_μB": 0, "highest_filled_orbital": {"eV": -0.09, "percent_on_the_guest": 0}, "lowest_empty_orbital": {"eV": 5.37, "percent_on_the_guest": 1}}, "-2": {"nearest_atoms_Å": {"O": [2.11, 2.11, 2.12, 2.2, 2.2, 2.23]}, "guest_off_its_site_Å": 0.07, "largest_move_of_a_host_atom_Å": 0.24, "the_cell's_moment_μB": 0, "highest_filled_orbital": {"eV": -0.18, "percent_on_the_guest": 0}, "lowest_empty_orbital": {"eV": 5.32, "percent_on_the_guest": 0}}}}}, "structure": {"host": {"relaxed_in": "r²SCAN", "relaxed_by": "our DFT code", "cell": {"a": 5.68, "c": 6.994}, "sites": [["Ba", "3a", 0, 0, 0], ["Ti", "3a", 0, 0, 0.4865], ["O", "9b", 0.1634, 0.8366, 0.3496]], "starting_structure": "a measured one from the Crystallography Open Database"}, "defect_in_r²SCAN": {"supercell_vectors_Å": [[-5.68, 6.558, -4.663], [2.84, 8.198, 4.663], [5.68, 6.558, -4.663]], "the_16_nearest_atoms_from_the_guest_by_charge_Å": {"+2": [["O", -0.22, -1.67, 1.02], ["O", 1.36, 0.99, 1.06], ["O", 1.25, -0.75, -1.4], ["O", -1.59, 0.92, 0.88], ["O", -1.94, -0.31, -2.05], ["O", 0.43, 1.89, -2.2], ["Ba", 2.62, -1.48, 0.97], ["Ba", -0.16, 0.05, 3.27], ["Ba", -0.12, 3.28, 0.92], ["Ba", -0.14, -3.2, -1.38], ["Ba", -3.02, -1.55, 0.98], ["Ba", 2.8, 1.72, -1.31], ["Ti", -0.18, -3.23, 2.03], ["Ba", -3.1, 1.85, -1.33], ["Ti", 2.76, 1.73, 2.05], ["Ba", -0.12, 0.01, -3.86]], "0": [["O", 0.05, -1.63, 1.16], ["O", -1.44, 0.95, 1.15], ["O", 1.49, -0.66, -1.32], ["O", -1.45, -0.71, -1.34], ["O", 1.5, 0.99, 1.11], ["O", -0.4, 2.44, -1.16], ["Ba", -2.75, -1.51, 1.0], ["Ba", 0.04, 0.1, 3.36], ["Ba", 2.82, -1.52, 1.04], ["Ba", 0.03, -3.16, -1.29], ["Ba", -2.88, 1.7, -1.3], ["Ba", 2.87, 1.76, -1.28], ["Ba", 0.07, 3.42, 1.17], ["Ba", 0.01, 0.11, -3.65], ["Ti", 0.04, -3.2, 2.14], ["Ti", -2.81, 1.73, 2.11]], "-2": [["O", -0.01, 1.74, -1.21], ["O", 1.51, -0.88, -1.21], ["O", -1.51, -0.88, -1.21], ["O", -1.48, 0.85, 1.27], ["O", 1.48, 0.87, 1.26], ["O", 0.0, -1.75, 1.28], ["Ba", 0.0, -3.25, -1.17], ["Ba", 2.82, 1.62, -1.18], ["Ba", -2.82, -1.65, 1.14], ["Ba", -0.01, 3.27, 1.13], ["Ba", 2.82, -1.64, 1.15], ["Ba", -2.82, 1.63, -1.17], ["Ba", 0.0, -0.02, 3.47], ["Ba", 0.0, 0.0, -3.48], ["Ti", -2.84, 1.63, 2.25], ["Ti", 2.84, 1.64, 2.24]]}}}, "notes": {"on all the methods": ["Charges from +2 to −2 were calculated, in a supercell of 60 atoms whose images lie 9.8 Å apart. There, at one mean-value k-point, away from Γ, VASP relaxed 81 defect structures with PBEsol, and then, with r²SCAN, the best at each charge that the defect held. A relaxation stops, often at its first step in the second functional, once it is predicted to gain under 4 meV more in the first or 8 meV in the second (16 after its first step), and that gain is counted. One that runs out of steps may have up to 50 meV left. The size correction (after Kumagai and Oba) uses a static permittivity of 24 to 47 by axis. Of the structures in PBEsol, 40 began from random distortions, at charges of +2, +1, 0 and −2, and 36 of these came to no usable end. Where PBEsol left other forms near the best there, the lowest few were relaxed in r²SCAN too. Last, at 0, nine in PBEsol began with two of the host's O atoms joined, which led to a lower state at a charge of 0. That stage, with its finds carried to nearby charges, lowered the first supercell's own state by 0.47 eV at 0. Since the first supercell's size can decide between close structures, one more of them, at a charge of −2, was relaxed in r²SCAN in a larger one too. No clearly lower state came of that. After all that, one more structure was supplied, since other runs of ours suggested a lower state or a further stable charge. At +2 there was one that we had relaxed from the same defect's structure in a like crystal. That one was relaxed in r²SCAN in the first supercell and, if it was sound there, in the larger one, which decides. That lowered r²SCAN's own state by 1.69 eV at +2. No such find was supplied at other charges, whose changes in the larger supercell stay as they were.", "This Zn has no valence electron left to give once the defect's charge is −2, so at 0 and +2 the further holes are on the host's atoms.", "Only the nearest neighbours are listed, so longer bonds may be left out.", "Every value leaves out spin–orbit coupling, which in r²SCAN hardly changes the host's gap.", "The host was relaxed with its symmetry kept. On a coarser k-mesh that both codes took, VASP's gap with the supercell's PAW files differs from our DFT code's in HSE06 by −0.079 eV (−2.0%), and in DD-RSH-CAM by −0.089 eV (−1.8%). The conduction-band bottom is set by our DFT code's gap, so depths below it from VASP's cells would change by as much against VASP's own.", "DD-RSH-CAM's share of exact exchange comes from the electronic permittivity in r²SCAN, and wasn't made self-consistent. Fitted to the screening in the random-phase approximation on r²SCAN's bands, its inverse range is 1.46 Å⁻¹.", "The search can still miss a lower structure. In 91 settled defects of a random sample, twelve further random starting structures at each charge that they held lowered the least energy at some Fermi level by over 0.1 eV in 11, in r²SCAN's first supercell. The median of those falls was 0.4 eV (17% of the gap), and the largest 1.9 eV. Counting unstable charges too, 27 of 424 states fell by over 0.1 eV. This record's values include no such further random structures.", "At a charge of 0, the search's last stage replaced its earlier state, for a gain of under 0.5 eV. That earlier state could still be the lower in a larger supercell or a hybrid.", "To scale any error here, 0.1 eV is 2.5% of this crystal's gap in HSE06. The tests and other runs of ours that the methods' notes cite mostly used earlier builds of the programs."], "on r²SCAN": ["Aligned by the mean electrostatic potential, HSE06's valence-band top lies 0.73 eV below r²SCAN's, and its conduction-band bottom 0.41 eV above r²SCAN's, whose gap is 2.83 eV with the supercell's settings. Unless it is said below, a deep level stays put while those edges move, so its depth changes by that edge's shift.", "With r²SCAN, VASP also relaxed the states that are stable or nearly so in a larger supercell, of 130 atoms whose images lie 12.7 Å apart, and corrected them likewise. That changed their energies by −0.04 eV at +2, +0.06 eV at 0, +0.11 eV at −1 with the hole trapped and +0.19 eV at −2. The results include those changes, while the structures and the relaxation that follows a capture are the first cell's. Any other charge takes the change of the nearest one that was repeated without a trapped carrier. Counting from the valence-band top, the first cell alone gave (+2/0) unsettled at 0.52 eV; (0/−2) at 0.63 eV. A still larger cell might move the formation energy by up to as much again, either way.", "The level (+2/0) is where those two charges cross, but the charge +1 may be stable between them, since its electron might trap itself in so polar a crystal, and no distortion that would trap it was calculated. The charge of 0 may not be stable at all, since the state at a charge of +1 may lie lower. The level (0/−2) takes more than one electron at once, but there the charge −1 lies 0.10 eV higher with its hole self-trapped (and its self-interaction taken out), so near that a negative U isn't shown.", "At a charge of −2, it has 6 O at 2.12 to 2.16 Å, where Ti had 6 O at 1.87 to 2.16 Å. At a charge of 0, it has 5 O at 2.00 to 2.11 Å, where Ti had 6 O at 1.87 to 2.16 Å (of which 1 O is now 2.73 Å away), and lies 0.3 Å off the site, and one O atom has moved 0.8 Å away from the defect's site, and two O have formed a bond of 1.53 Å. At a charge of +2, it has 4 O at 1.97 to 2.04 Å, where Ti had 6 O at 1.87 to 2.16 Å (of which 2 O are now 2.84 to 2.93 Å away), and lies 0.3 Å off the site, and 2 O atoms have moved 0.9 to 1.1 Å away from the defect's site, and two O have formed a bond of 1.51 Å.", "The following capture's numbers are only for information, and aren't settled, since one of its two states is never stable. At a charge of −1 the defect can capture an electron from the conduction-band bottom, which frees 3.36 eV. The atoms then move, by 1.9 amu^½ Å in mass-weighted distance, and give 0.97 eV to phonons, so the emission peaks at 2.39 eV. Of that relaxation, 0.33 eV is the correction for the cell's size, mostly for the ions' polarisation beyond it. The motion and its forces are only those within the cell. By the forces that set off that motion, the phonons' mean energy is 53 meV, and so the Huang–Rhys factor is 18. That makes the band 0.54 eV wide at half its height in the cold, and 0.61 eV at 300 K. The two states' parabolas cross 1.5 eV up, which is the classical barrier to capture without light. Any error in HSE06's gap passes into these energies. This capture is at the level (−1/−2), 0.60 eV above the valence-band top and 3.36 eV below the conduction-band bottom. That isn't among the levels above, since the state at a charge of −1 misses being stable by 0.10 eV where it comes nearest. In that state the hole traps itself. It is shared by two O, which close from 2.77 to 2.58 Å and hold 55% and 23% of its orbital.", "These further numbers aren't settled. A state at a charge of +1 isn't counted, since this method can't put a further, loosely held hole on the same footing as the trapped first one. If it is counted, then by r²SCAN's own states, at +2, +1, 0 and −2, without the trapped one, the metastable (+2/+1) lies 0.66 eV above the valence-band top.", "With the Fermi level at the valence-band top, the formation energy is 3.26 eV at a charge of −1. By these runs that charge is never stable.", "O₂ is taken as no richer than at 1000 K and 1 bar, and all else is at 0 K. With the Fermi level less than 2.03 eV below the conduction-band bottom its energy is below zero, so it would form until it had pushed the Fermi level back.", "The level (+2/0) lies inside r²SCAN's own valence band, and would leave the gap if it moved with that edge to HSE06's. In such a compound of Ti, HSE06's gap may be too wide as well as too narrow, and the levels' depths err with it. The edges' error also passes into the formation energies of charged states, and of those with a shallow or localised carrier.", "At a charge of +2, some of the holes are in a bond between the host's own O atoms. In r²SCAN the lowest such bond that we found in the perfect crystal, calculated likewise, has its own level (+2/0) 0.36 eV above the valence-band top. To move two of the defect's holes into one far away would cost 0.43 eV at +2. The perfect crystal wasn't tried with several such bonds, which may attract each other, so a level at which a second one forms may still be the host's.", "The chemical potentials rest on energies at 0 K in r²SCAN, by our DFT code, of the elements, the host and any competing phases, each relaxed within its symmetry and searched for lower magnetic states in small cells. Those phases were picked from lists of known and predicted crystals by earlier calculations and learned potentials' estimates, so one may have been missed. Unmeasured cells that seem to be only the host with a little of the guest weren't counted.", "Between the charges +2 and 0 this Zn's Bader charge changes by only 0.03 e, so the carriers that make that difference probably lie mostly on the host's atoms.", "Between the charges 0 and −2 this Zn's Bader charge changes by only 0.01 e, so the carriers that make that difference probably lie mostly on the host's atoms."], "on HSE06": ["Our DFT code then relaxed the perfect cell and seven of the defect's structures in HSE06, on the same lattice. The perfect cell's atoms moved by up to 0.04 Å, which gained 0.24 eV, and the defect's structures were given the same moves beforehand. The valence-band top and the gap of 4.16 eV are HSE06's by our DFT code for the crystal's own cell, whose atoms were relaxed likewise, but on a k-mesh and with its symmetry kept. That widened the gap by 0.20 eV.", "At each structure's end our DFT code searched for a lower electronic state, with the net spin free. The atoms were held in that search, so it can miss a state that is lower only once they have moved. For the states that count it found none more than 0.03 eV lower.", "At a charge of +2 the defect was also relaxed from the structure and spin that it has in DD-RSH-CAM, which gave no clearly lower state that it holds tightly. Last, this hybrid relaxed the defect straight from each supplied structure. At +2 that gave the state that counts, whose gain on relaxing is from there.", "With r²SCAN, VASP also relaxed the states that are stable or nearly so in a larger supercell, of 130 atoms whose images lie 12.7 Å apart, and corrected them likewise. That changed their energies by −0.04 eV at +2, +0.06 eV at 0, +0.11 eV at −1 and +0.19 eV at −2. HSE06 wasn't run in that cell, and its energies at those charges are given the same changes. Any other charge takes the change of the nearest one that was repeated without a trapped carrier. Where its own hole is spread and not trapped, that state takes the change of the one without it.", "As the Fermi level rises through the gap, the defect's charge goes from +2 to 0, then −2. (+2/0) lies 0.81 eV above the valence-band top and 3.35 eV below the conduction-band bottom. It takes more than one electron at once (negative U), and there the charge +1 lies 0.30 eV higher. (0/−2) lies 0.96 eV above the valence-band top and 3.20 eV below the conduction-band bottom. It takes more than one electron at once (negative U), and there the charge −1 lies 0.38 eV higher.", "Counting from the valence-band top, the study from r²SCAN's energies, in HSE06's gap of 3.96 eV on r²SCAN's structure, has (+2/0) unsettled at 0.57 eV; (0/−2) at 0.70 eV.", "At a charge of −2, it has 6 O at 2.10 to 2.21 Å, where Ti had 6 O at 1.83 to 2.21 Å. At a charge of 0, it has 5 O at 2.00 to 2.16 Å, where Ti had 6 O at 1.83 to 2.21 Å (of which 1 O is now 2.79 Å away), and lies 0.3 Å off the site, and one O atom has moved 0.9 Å away from the defect's site, and two O have formed a bond of 1.47 Å. At a charge of +2, it has 4 O at 1.97 to 2.06 Å, where Ti had 6 O at 1.83 to 2.21 Å (of which 2 O are now 2.86 to 2.93 Å away), and lies 0.4 Å off the site, and 2 O atoms have moved 0.9 to 1.1 Å away from the defect's site, and two O have formed a bond of 1.47 Å.", "The defect's own relaxation in HSE06 gained 0.19 eV at +2, 0.21 eV at +1, 0.23 eV at 0, 0.08 eV at −1 and 0.07 eV at −2.", "The following capture's numbers are only for information, and aren't settled, since one of its two states isn't counted as stable. Its luminescence isn't settled, since with the atoms held the charge of −1 didn't stay on the defect, so these numbers are only for information. Of that relaxation, 0.15 eV is the correction for the cell's size, mostly for the ions' polarisation beyond it. The motion and its forces are only those within the cell. By the forces that set off that motion, the phonons' mean energy is 11 meV, and so the Huang–Rhys factor is 274. The two states' parabolas cross 0.00 eV up, which is the classical barrier to capture without light. Any error in HSE06's gap passes into these energies. That isn't among the levels above, since the state at a charge of −1 misses being stable by 0.38 eV where it comes nearest. In that state, with one unpaired electron and 68% of the atoms' spin on one O, it has 6 O at 2.08 to 2.21 Å, where Ti had 6 O at 1.83 to 2.21 Å.", "In such a compound of Ti, HSE06's gap may be too wide as well as too narrow, and the levels' depths err with it.", "The search didn't go past a charge of +2, at which two O are bonded to each other. Such a state can often take a further hole, so a higher charge may be stable.", "At a charge of +2, some of the holes are in a bond between the host's own O atoms. In HSE06 the lowest such bond that we found in the perfect crystal, calculated likewise, has its own level (+2/0) 0.62 eV above the valence-band top. To move two of the defect's holes into one far away would cost 0.38 eV at +2. The perfect crystal wasn't tried with several such bonds, which may attract each other, so a level at which a second one forms may still be the host's."], "on DD-RSH-CAM": ["Our DFT code then relaxed the perfect cell and seven of the defect's structures in DD-RSH-CAM, on the same lattice. The perfect cell's atoms moved by up to 0.04 Å, which gained 0.33 eV, and the defect's structures were given the same moves beforehand. The valence-band top and the gap of 5.19 eV are DD-RSH-CAM's by our DFT code for the crystal's own cell, whose atoms were relaxed likewise, but on a k-mesh and with its symmetry kept. That widened the gap by 0.26 eV. DD-RSH-CAM's share of exact exchange falls from 100% at short range to 19% at long range, which is the inverse of the crystal's electronic permittivity, and is half way between at 0.3 Å. Where a band edge is made of d levels whose shell isn't full, DD-RSH-CAM's gap can be far too wide: by 1 to 3 eV in the monoxides from MnO to NiO (Liu et al., 2020, J. Phys.: Condens. Matter 32, 015502). In our tests it is 0.7 eV too wide in TiO₂, whose shell is empty, and in LiCoO₂, whose cobalt has no moment, it is 6.5 eV where HSE06 gives 4.2.", "At each structure's end our DFT code searched for a lower electronic state, with the net spin free. The atoms were held in that search, so it can miss a state that is lower only once they have moved. For the states that count it found none more than 0.03 eV lower.", "At a charge of +2 the defect was also relaxed from the structure and spin that it has in HSE06, which gave a lower state than it had until then. Last, this hybrid relaxed the defect straight from each supplied structure. At +2 that gave the state that counts, whose gain on relaxing is from there.", "With r²SCAN, VASP also relaxed the states that are stable or nearly so in a larger supercell, of 130 atoms whose images lie 12.7 Å apart, and corrected them likewise. That changed their energies by −0.04 eV at +2, +0.06 eV at 0, +0.11 eV at −1 and +0.19 eV at −2. DD-RSH-CAM wasn't run in that cell, and its energies at those charges are given the same changes. Any other charge takes the change of the nearest one that was repeated without a trapped carrier. Where its own hole is spread and not trapped, that state takes the change of the one without it.", "As the Fermi level rises through the gap, the defect's charge goes from +2 to 0, then −2. (+2/0) lies 1.41 eV above the valence-band top and 3.78 eV below the conduction-band bottom. It takes more than one electron at once (negative U), and there the charge +1 lies 0.26 eV higher. (0/−2) lies 1.57 eV above the valence-band top and 3.62 eV below the conduction-band bottom. It takes more than one electron at once (negative U), and there the charge −1 lies 0.22 eV higher.", "Counting from the valence-band top, the study from r²SCAN's energies, in HSE06's gap of 4.0 eV, has (+2/0) unsettled at 0.57 eV; (0/−2) at 0.70 eV. That puts (0/−2) 3.26 eV below HSE06's conduction-band bottom.", "At a charge of −2, it has 6 O at 2.11 to 2.23 Å, where Ti had 6 O at 1.82 to 2.22 Å. At a charge of +2, it has 4 O at 1.96 to 2.09 Å, where Ti had 6 O at 1.82 to 2.22 Å (of which 2 O are now 2.88 to 2.96 Å away), and lies 0.4 Å off the site, and 2 O atoms have moved 0.9 to 1.0 Å away from the defect's site, and two O have formed a bond of 1.46 Å.", "The defect's own relaxation in DD-RSH-CAM gained 0.33 eV at +2, 0.30 eV at +1, 0.37 eV at 0, 0.16 eV at −1 and 0.13 eV at −2.", "The following capture's numbers are only for information, and aren't settled, since one of its two states isn't counted as stable. Its luminescence isn't settled, since with the atoms held the charge of −1 didn't stay on the defect, so these numbers are only for information. Of that relaxation, 0.14 eV is the correction for the cell's size, mostly for the ions' polarisation beyond it. The motion and its forces are only those within the cell. By the forces that set off that motion, the phonons' mean energy is 12 meV, and so the Huang–Rhys factor is 286. That makes the band 0.46 eV wide at half its height in the cold, and 0.99 eV at 300 K. The two states' parabolas cross 0.00 eV up, which is the classical barrier to capture without light. Any error in DD-RSH-CAM's gap passes into these energies. That isn't among the levels above, since the state at a charge of −1 misses being stable by 0.22 eV where it comes nearest. In that state, with one unpaired electron and 80% of the atoms' spin on one O, it has 6 O at 2.06 to 2.23 Å, where Ti had 6 O at 1.82 to 2.22 Å.", "The search didn't go past a charge of +2, at which two O are bonded to each other. Such a state can often take a further hole, so a higher charge may be stable.", "At a charge of +2, some of the holes are in a bond between the host's own O atoms. In DD-RSH-CAM the lowest such bond that we found in the perfect crystal, calculated likewise, has its own level (+2/0) 1.25 eV above the valence-band top. To move two of the defect's holes into one far away would cost 0.32 eV at +2. The perfect crystal wasn't tried with several such bonds, which may attract each other, so a level at which a second one forms may still be the host's."]}, "run_times": ["HSE06 single point, with a search for lower states, in our DFT code, 2 runs (60 atoms): 265 to 482 s each on 8 vCPUs (AMD EPYC, Intel Xeon).", "HSE06 relaxation, with a search for lower states, in our DFT code, 9 runs (60 atoms): 414 to 7,165 s each on 8 vCPUs (AMD EPYC, Intel Xeon).", "HSE06 band edges of the host in our DFT code (5 atoms): 7 s on 16 vCPUs (AMD EPYC).", "HSE06 relaxation of the host's own cell in our DFT code (5 atoms): 13 s on 8 vCPUs (AMD EPYC).", "HSE06 band edges of the host in our DFT code (5 atoms): 16 s on 8 vCPUs (Intel Xeon).", "DD-RSH-CAM single point, with a search for lower states, in our DFT code, 2 runs (60 atoms): 570 to 670 s each on 8 vCPUs (AMD EPYC, Intel Xeon).", "DD-RSH-CAM relaxation, with a search for lower states, in our DFT code, 9 runs (60 atoms): 395 to 4,658 s each on 8 vCPUs (AMD EPYC, Intel Xeon).", "DD-RSH-CAM band edges of the host in our DFT code (5 atoms): 13 s on 16 vCPUs (AMD EPYC).", "DD-RSH-CAM relaxation of the host's own cell in our DFT code (5 atoms): 23 s on 8 vCPUs (AMD EPYC).", "DD-RSH-CAM band edges of the host in our DFT code (5 atoms): 83 s on 8 vCPUs (Intel Xeon).", "HSE06 relaxation, with a search for lower states, in our DFT code (60 atoms): 19 s on one H100.", "DD-RSH-CAM relaxation, with a search for lower states, in our DFT code (60 atoms): 30 s on one H100.", "HSE06 single point of a reference in our DFT code, 2 runs (2 atoms): 28 to 37 s each on 8 vCPUs (AMD EPYC).", "r²SCAN single point, with a search for lower states, in our DFT code, 4 runs (60 atoms): 39 to 130 s each on 8 vCPUs (AMD EPYC, Intel Xeon).", "r²SCAN single point of a reference in our DFT code, 2 runs (2 atoms): 6 s each on 8 vCPUs (AMD EPYC)."]}